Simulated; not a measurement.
{"formula": "CuTi(PO4)2", "space_group": "P2_1/m", "property": "Bader charges", "method": {"name": "r²SCAN+U (U = 3 eV on Cu and 1.4 eV on Ti), with Bader's analysis of the density", "program": "our DFT code", "known_error": "In our tests on over 100 crystals, our DFT code's and VASP's mean charges of an element differed by 0.01 e in the median, and by about 0.3 e at most, in perchlorates, where our DFT code's match a calculation with all the electrons."}, "notes": ["Sites are numbered by element in the order of the structure's list, and are given only where an element's atoms differ by 0.05 e or more.", "A Bader charge is not an oxidation state: in a salt it's usually smaller, and in an alloy it also counts how the atoms share the space.", "Our own script averages the atoms' charges, and gives any maximum of the density on a bond between two like atoms of a non-metal or metalloid to those atoms.", "The remaining notes are on the crystal's structure and ground state.", "In our tests on ten oxides and oxychlorides of divalent Cu, the gap in r²SCAN with a U missed measured ones by 0.4 eV on average, and was from 1.0 too narrow to 0.4 too wide.", "r²SCAN+U can choose the wrong magnetic order, or give one to a crystal that really has none."], "caution": "The crystal's structure or ground state is in some doubt; see the notes after the results.", "structure": {"cell": {"a": 4.872, "b": 5.898, "c": 9.751, "beta": 90.94}, "sites": [["Cu", "2e", 0.0896, 0.25, 0.2154], ["Ti", "2e", 0.4521, 0.25, 0.7233], ["P", "2e", 0.5817, 0.25, 0.4024], ["P", "2e", 0.8863, 0.25, 0.9056], ["O", "2e", 0.1867, 0.25, 0.8644], ["O", "2e", 0.2726, 0.25, 0.3852], ["O", "2e", 0.6515, 0.25, 0.5573], ["O", "2e", 0.8568, 0.25, 0.0582], ["O", "4f", 0.2749, 0.5534, 0.1672], ["O", "4f", 0.2844, 0.5398, 0.6659]], "relaxed_in": "r²SCAN+U (U = 3 eV on Cu and 1.4 eV on Ti)", "starting_structure": "a calculated one from the Materials Project"}, "values": {"mean_charges_e": {"Cu": 1.36, "Ti": 2.45, "P": 3.88, "O": -1.45}, "charges_of_unlike_sites_e": {"O1": -1.45, "O2": -1.46, "O3": -1.42, "O4": -1.48, "O5": -1.44, "O6": -1.44}, "mean_basin_volumes_Å3": {"Cu": 9.8, "Ti": 7.1, "P": 2.7, "O": 14.7}}, "ground_state": {"method": "r²SCAN+U", "program": "our DFT code", "energy_above_hull_meV_per_atom": 24, "magnetic_order": "antiferromagnetic"}, "notes_on_the_results": {"notes": ["The remaining notes are on the crystal's structure and ground state.", "Learned potentials relaxed some other structures of this formula and put them higher, and DFT didn't calculate them, so one may still be lower."]}, "run_times": {"this_property": ["Our DFT code, r²SCAN+U single point with Bader charges (48 atoms, 64 k-points, spin-polarised): 88 s on 16 vCPUs (AMD EPYC)."]}}